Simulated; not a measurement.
{"defect": "N in place of Ge", "passivant": "H", "place": "3.1 Å into the Si₀.₅Ge₀.₅ from interface 1, the (001) interface of Si₀.₅Ge₀.₅ under Si", "stack": "Si₀.₅Ge₀.₅ on Si(001)", "series": ["H beside an impurity on one Ge site of Si₀.₅Ge₀.₅ (at Ge99) in a stack of Si₀.₅Ge₀.₅ on Si(001), by the impurity"], "model": "The clean cell has 240 atoms and is 12.2 × 12.2 Å in the plane. It repeats 17 Å of Si₀.₅Ge₀.₅ and 16 Å of Si, with no vacuum. The cell is a coherent (001) superlattice of 17 Å of Si₀.₅Ge₀.₅ and 16 Å of Si, with Si's r²SCAN lattice constant in the plane (a = 5.444 Å). The Si₀.₅Ge₀.₅ is compressed by 1.9%. The alloy is quasi-random, with nearly its mean composition in each plane, and its band edges are those of a small cell that was chosen to match larger random ones'. It was built from the ideal lattices, and r²SCAN relaxed its atoms and, with the alloy ordered, its period.", "method": "Plane-wave PAW DFT in our DFT code, with waves that fade out about a cutoff of 510 eV and end at 561, the one k-point (¼, ¼, ¼) and 0.01 eV of Gaussian smearing. The meta-GGA r²SCAN and the screened hybrid HSE06 each relaxed all the atoms, at a fixed lattice. The learned potential PET-MAD, which knows no charge, relaxed 46 starts of the bare defect and 82 with the passivant, and proposed their forms. Rough neutral single points, and then the relaxed states' orbitals, suggested which charges could be stable with the Fermi level between about -0.2 and 1.2 eV on HSE06's scale below. No charge past ±4 was tried, nor past ±2 in a cell that differs from the clean one only by an O atom or an added H. r²SCAN relaxed the likeliest forms, and any that were built by rule, with the charge +1, 0 or −1 when bare and +2, +1, 0, −1 or −2 with the passivant. In each charge that the bare defect or the passivated one held, it also relaxed any new form among the lowest two that another learned potential found from those forms and 32 or more distortions. For the bare and the passivated defect that search had two rounds, whose starts and forms are counted together, repeats included. The second had more and other distortions, and handed up to twice as many forms to r²SCAN. HSE06 relaxed the lowest of them, and further starts. Each charge's lowest state was then solved again with a free spin and a search for lower electronic states. A charge counts only if it stays at the defect, and its periodic images are removed by this study's own solution of Komsa and Pasquarello's model for layered dielectrics. The single points are only of the charges that HSE06 holds. So small a cell can't show a shallow level. A layer's band edges are calculated apart, in the same functional on a k-mesh, and lined up by the potential at its inner atoms. They are the bulk material's, and lack a thin layer's confinement, though a monolayer's are those of the lone sheet. A crystal's have r²SCAN's shift from spin–orbit coupling, which nothing else has, and a glass's lie in the tails of its bands. No energy has vibrations or temperature.", "known_errors": "Against 10 measured activation energies of H₂'s reaction with dangling bonds and of the H's loss, with zero-point terms, HSE06 was 0.35 eV off on average (16% of their size). That missed our marks, but beat predicting no change between like cases. The others' mean misses were: HISS 0.36 eV (17%), r²SCAN 0.39 eV (18%). At the Si and Ge of a channel, its barriers counted from H₂ in the gas were on average 0.33 eV too low (21%), and its energies to free an H atom 0.48 eV too high (18%). Some of the measured barriers count from H₂ dissolved in the oxide, which could move that first error by 0.1 eV (6%) either way. Those are all in Si, SiGe, SiC or SiO₂, and no other material's, passivant's or step's energy was checked. r²SCAN's anharmonic X–H stretches were on average 2.6% from 12 measured ones, some of them on free surfaces. That failed our check, as it did no better between like cases than predicting no change. Against 10 measured levels of dangling bonds at Si and SiC under SiO₂, HSE06 was 0.58 eV off on average (28% of the gap). That failed our check, as it did no better between like cases than predicting no change. On Si its +1/0 levels were on average 0.31 eV too low (28%), and its 0/−1 levels 0.13 eV too high (12%). On SiC those of a C adatom over a second-layer C, which may not be the measured centre, were 2.01 eV too high (62%). Against 46 measured levels of main-group defects in bulk crystals, placed in the middle of such stacks' channels, HSE06 gave a value for 43, and was 0.13 eV off on average (7% of the gap). That missed our marks, but beat predicting no change between like cases. Against 24 measured levels of transition metals placed likewise, HSE06 was 0.18 eV off on average (13% of the gap). That passed our check. Against 7 measured valence offsets of heterojunctions, HSE06 was 0.12 eV off on average (23% of their size). That missed our marks, but beat predicting no change between like cases. HSE06's isotropic hyperfine couplings were a median of 22% from 9 measured ones. That missed our marks, but beat predicting no change between like cases. This stack's HSE06 barrier for holes from Si₀.₅Ge₀.₅ into Si, as a mean over its interfaces, is 0.15 eV (42%) over one laboratory's measurement. A 4×4 k-mesh moved r²SCAN's formation energies of seven defects by up to 0.03 eV (about 1%) in a stack on Si that is 12 Å wide, and a Si vacancy's by 0.18 eV (about 5%) in one of 11 Å. The search for forms had one round unless the method says two, and it can miss a lower one, above all in a glass. After one round, a harder search put some charge over 0.1 eV lower in r²SCAN in 18 of 70 random defects, by 0.55 eV on average (19% of those formation energies) and up to 1.3. After two, a third round did so in 8 of 50 others, by 0.47 eV on average (23% of those formation energies) and up to 1.0. A state with fewer than two unpaired electrons had our DFT code's light search for lower electronic states, and its standard one lowered none of 180 such states. In 139 defects, VASP's r²SCAN levels on the same structures differed by 0.02 eV on average (0.8% of the first layer's HSE06 gap). In 73 cases drawn at random, a wider search from another seed found a passivated form over 0.1 eV lower in r²SCAN for 21, by up to 3.44 eV (74% of its binding energy). In 69 cases, VASP's r²SCAN binding energy on the same structures differed by 0.03 eV on average (0.5%).", "notes": ["In HSE06's charge 0 and −2 the passivant isn't bonded to N241, as it is in the rest. A level between the two sorts moves the passivant, which may have a barrier.", "The lone interstitial: In HSE06's charge +1 it brings the new bonds Si54–H241 and Ge64–H241. In HSE06's charge −1 it brings the new bond Si55–H241.", "In HSE06 the conduction band of Si reaches into the gap of Si₀.₅Ge₀.₅, to 0.61 eV, so a level or a Fermi level over that lies in that band.", "With the passivant: At a level outside the gap of Si₀.₅Ge₀.₅, one of the two charges would in time give its carrier to those bands. It stays at the defect here, since this thin cell's gap is wider or its own atoms hold it."], "conventions": "Edges, levels and orbitals count from each functional's own valence edge of Si₀.₅Ge₀.₅, where that layer comes nearest to the bare defect, though a lone interstitial inside that layer counts from the edge at its own place. A built-in field makes that edge vary with depth, which moves any energy that changes the charge. A binding energy is what it takes to remove the passivant, and a reaction energy is negative where passivation gives energy off. An energy at an edge or at mid-gap has the Fermi level there in Si₀.₅Ge₀.₅, and each defect in its lowest held charge. Atoms keep their numbers in the clean stack, added ones follow those, and z runs across the layers. Each near atom is at its periodic image nearest the defect, so a bond may cross the cell's edge. An IAO charge is an atom's charge in our DFT code's intrinsic atomic orbitals.", "band_edges_eV": {"HSE06": {"Si₀.₅Ge₀.₅": {"valence": 0.0, "conduction": 0.73}, "Si": {"valence": -0.51, "conduction": 0.61}}, "HISS": {"Si₀.₅Ge₀.₅": {"valence": 0.0, "conduction": 0.98}, "Si": {"valence": -0.55, "conduction": 0.86}}, "TASK": {"Si₀.₅Ge₀.₅": {"valence": 0.0, "conduction": 0.72}, "Si": {"valence": -0.49, "conduction": 0.51}}, "r²SCAN": {"Si₀.₅Ge₀.₅": {"valence": 0.0, "conduction": 0.42}, "Si": {"valence": -0.48, "conduction": 0.28}}, "G₀W₀ from HSE06, in the bulk crystal, on HSE06's scale, with no like correction to the defect's levels": {"known_error": "G₀W₀'s edges aren't shown to be better than the hybrids'. It has no vertex terms or vibrations, its gap of Si is 1.41 eV, or 26% over the 1.12 measured at room temperature, and a start from r²SCAN made seven crystals' gaps 6 to 15% narrower.", "Si₀.₅Ge₀.₅": {"valence": -0.55, "conduction": 0.42}, "Si": {"valence": -1.06, "conduction": 0.34}}}, "binding_energy_eV": {"against a free H atom": {"with both in charge 0": {"HSE06": 2.61, "HISS": 2.72, "r²SCAN": 2.63}, "with both in charge −1": {"HSE06": 2.42, "HISS": 2.56, "r²SCAN": 2.51}, "at the valence edge": {"HSE06": 2.6, "HISS": 2.67, "r²SCAN": 2.63}, "at mid-gap": {"HSE06": 2.57, "HISS": 2.72, "r²SCAN": 2.55}, "at the conduction edge": {"HSE06": 2.42, "HISS": 2.56, "r²SCAN": 2.51}}, "against interstitial H, as found at one place 8.1 Å into the Si₀.₅Ge₀.₅": {"at the valence edge, where HSE06 gives that the charge +1": {"HSE06": 1.66, "r²SCAN": 1.8}, "at mid-gap, where HSE06 gives that the charge −1": {"HSE06": 1.78, "r²SCAN": 1.62}, "at the conduction edge, where HSE06 gives that the charge −1": {"HSE06": 1.26, "r²SCAN": 1.38}}}, "reaction_energy_at_mid-gap_eV": {"exchanging atoms with H₂ molecules": {"HSE06": -0.3, "HISS": -0.45, "r²SCAN": -0.21}}, "effect on the gap of Si₀.₅Ge₀.₅": {"bare, it has a deep level in the gap; with the passivant, it has a deep level in the gap": ["HSE06", "HISS", "TASK", "r²SCAN"]}, "lowest_held_charges_as_the_Fermi_level_rises_through_that_gap": {"bare": {"HSE06": ["+1", "0", "−1"], "HISS": ["+1", "0", "−1"], "TASK": ["0", "−1"], "r²SCAN": ["0", "−1"]}, "passivated": {"HSE06": ["0", "−1"], "HISS": ["0", "−1"], "TASK": ["0", "−1"], "r²SCAN": ["0", "−1"]}}, "charge_transition_levels_eV": {"bare": {"+1/0": {"HSE06": 0.01, "HISS": 0.04, "TASK": -0.28, "r²SCAN": -0.23}, "0/−1": {"HSE06": 0.32, "HISS": 0.58, "TASK": 0.26, "r²SCAN": 0.12}}, "passivated": {"0/−1": {"HSE06": 0.51, "HISS": 0.73, "TASK": 0.46, "r²SCAN": 0.25}, "−1/−2": {"HSE06": 1.28, "HISS": 1.5, "TASK": 0.99, "r²SCAN": 0.94}}}, "agreement_of_the_functionals": {"spread_of_the_binding_energy_at_mid-gap": "0.17 eV, or 7% of HSE06's binding energy", "all_give_the_reaction_with_the_elements_one_sign": true}, "bare_at_mid-gap_in_HSE06": [{"charge": "−1", "net_spin_moment_mu_B": 0, "atoms": [{"atom": "N241", "bonds_angstrom": {"Si109": 1.779, "Si104": 1.779, "Ge84": 1.991}, "bond_angles_degrees": [116.7, 118.2, 125.0], "iao_charge": -0.95}], "new_bonds_angstrom": {"Ge84–N241": 1.99, "Si104–N241": 1.78, "Si109–N241": 1.78}, "largest_move_of_a_host_atom_angstrom": {"within 5 Å": 0.44, "beyond": 0.16}, "included_correction_for_periodic_images_eV": 0.02}], "passivated_in_HSE06": [{"charge": "0", "net_spin_moment_mu_B": 0, "atoms": [{"atom": "N241", "bonds_angstrom": {"Si109": 1.791, "Si104": 1.793, "Ge84": 1.998}, "bond_angles_degrees": [117.3, 118.4, 123.4], "iao_charge": -0.93}, {"atom": "H242", "bonds_angstrom": {"Ge89": 1.518}, "iao_charge": -0.03}], "new_bonds_angstrom": {"Ge84–N241": 2.0, "Ge89–H242": 1.52, "Si104–N241": 1.79, "Si109–N241": 1.79}, "largest_move_of_a_host_atom_angstrom": {"within 5 Å": 0.45, "beyond": 0.16}, "included_correction_for_periodic_images_eV": 0.0, "near_atoms_angstrom": {"N241": [-0.26, 0.66, 0.69], "H242": [0.26, -0.66, -0.69], "Ge84": [-0.62, 1.8, -0.91], "Si109": [1.36, 0.79, 1.44], "Si104": [-1.64, -0.18, 1.46], "Ge89": [0.66, -1.92, -1.44], "Si92": [3.37, 1.23, 0.15], "Si80": [1.16, 2.38, -2.51], "Si94": [-3.5, -1.04, 0.16], "Ge74": [-2.42, 1.23, -2.56], "Ge111": [2.24, -1.0, 2.86], "Ge119": [-1.25, -2.18, 2.83], "Si91": [1.18, -3.6, 0.14], "Si71": [2.5, -1.24, -2.74], "Ge79": [-1.28, -2.48, -2.74], "Ge95": [-1.38, 3.81, 0.22], "Ge120": [1.12, 2.57, 3.0], "Si114": [-2.53, 1.37, 2.97], "Ge69": [1.79, 0.63, -4.03]}}, {"charge": "−1", "net_spin_moment_mu_B": 1, "atoms": [{"atom": "N241", "bonds_angstrom": {"H242": 1.034, "Si109": 1.752, "Si104": 1.753}, "bond_angles_degrees": [106.7, 107.0, 143.3], "iao_charge": -0.96}, {"atom": "H242", "bonds_angstrom": {"N241": 1.034}, "iao_charge": 0.26}, {"atom": "Ge84", "bonds_angstrom": {"Si80": 2.368, "Ge74": 2.416, "Ge95": 2.489}, "bond_angles_degrees": [103.5, 107.1, 107.3], "iao_charge": -0.1, "iao_charge_in_the_clean_stack": -0.02}], "new_bonds_angstrom": {"Si104–N241": 1.75, "Si109–N241": 1.75, "N241–H242": 1.03}, "largest_move_of_a_host_atom_angstrom": {"within 5 Å": 0.34, "beyond": 0.16}, "hirshfeld_spins": {"Ge84": 0.29, "Ge89": 0.13, "Ge95": 0.05}, "hyperfine_couplings_MHz": [{"atom": "Ge84", "isotope": "Ge-73", "isotropic": -233.8, "principal_values": [-262.2, -220.2, -219.0]}, {"atom": "Ge89", "isotope": "Ge-73", "isotropic": -132.7, "principal_values": [-145.4, -126.9, -125.7]}, {"atom": "Si91", "isotope": "Si-29", "isotropic": -38.5, "principal_values": [-47.7, -34.2, -33.5]}, {"atom": "Ge95", "isotope": "Ge-73", "isotropic": -18.4, "principal_values": [-22.8, -16.5, -16.0]}], "localised_orbitals": [{"eV": 0.29, "spin": "up", "filling": 1.0, "share_on_the_near_atoms": 0.6, "largest_shares": {"Ge84": 0.18, "Ge89": 0.13, "H242": 0.05, "Ge95": 0.05}}], "included_correction_for_periodic_images_eV": 0.02}, {"charge": "−2", "net_spin_moment_mu_B": 0, "atoms": [{"atom": "N241", "bonds_angstrom": {"Si109": 1.649, "Si104": 1.651}, "bond_angles_degrees": [155.5], "iao_charge": -1.1}, {"atom": "H242", "bonds_angstrom": {"Ge89": 1.533}, "iao_charge": 0.0}], "new_bonds_angstrom": {"Ge89–H242": 1.53, "Si104–N241": 1.65, "Si109–N241": 1.65}, "largest_move_of_a_host_atom_angstrom": {"within 5 Å": 0.37, "beyond": 0.17}, "localised_orbitals": [{"eV": 0.42, "spin": "both", "filling": 1.0, "share_on_the_near_atoms": 0.59, "largest_shares": {"Ge84": 0.25, "N241": 0.07, "Si80": 0.07, "Ge74": 0.06}}], "included_correction_for_periodic_images_eV": 0.13}], "hydrogen's_vibrations_in_r²SCAN": {"charge": "0", "stretches_with_only_that_bond's_atoms_moving_per_cm": [{"bond": "Ge89–H242", "length_angstrom": 1.516, "with_H": {"harmonic": 2160, "anharmonic_fundamental": 2060}, "with_D": {"harmonic": 1538, "anharmonic_fundamental": 1488}}], "harmonic_modes_of_its_H_with_all_other_atoms_held_per_cm": [531, 547, 2146], "their_zero_point_energy_eV": {"H": 0.2, "D": 0.141}}, "higher_forms_with_the_passivant": {"charge 0": {"HSE06": [{"eV_higher": 0.13, "net_spin_moment_mu_B": 0, "new_bonds_angstrom": {"Si104–N241": 1.76, "Si109–N241": 1.76, "N241–H242": 1.02}}], "r²SCAN": [{"eV_higher": 0.09, "net_spin_moment_mu_B": 0, "new_bonds_angstrom": {"Si104–N241": 1.77, "Si109–N241": 1.77, "N241–H242": 1.03}}, {"eV_higher": 0.16, "net_spin_moment_mu_B": 0, "new_bonds_angstrom": {"Ge84–N241": 2.26, "Si104–N241": 1.88, "Si109–N241": 1.88, "N241–H242": 1.07}}, {"eV_higher": 0.37, "net_spin_moment_mu_B": 0, "new_bonds_angstrom": {"Ge84–N241": 1.95, "Ge89–N241": 1.96, "Si104–N241": 1.79, "Si109–H242": 1.47}}, {"eV_higher": 0.94, "net_spin_moment_mu_B": 0, "new_bonds_angstrom": {"Ge84–N241": 2.09, "Ge89–N241": 2.09, "Si109–N241": 1.91, "N241–H242": 1.03}}]}, "charge −1": {"r²SCAN": [{"eV_higher": 1.25, "net_spin_moment_mu_B": 1, "new_bonds_angstrom": {"Si92–H242": 1.6, "Si104–N241": 1.68, "Si109–N241": 1.63, "Si109–H242": 1.74}, "broken_bonds_angstrom": {"Si92–Si109": 3.28}}]}}, "run_times": ["r²SCAN relaxation in our DFT code, 25 runs (240 to 241 atoms): 43 to 628 s each on 16 vCPUs (AMD EPYC, Intel Xeon).", "search of the defect's forms with the learned potential PET-MAD, 6 runs (240 to 241 atoms): 124 to 321 s each on 16 vCPUs (AMD EPYC, Intel Xeon).", "r²SCAN single point with a search for lower states in our DFT code, 4 runs (240 to 241 atoms): 144 to 521 s each on 16 vCPUs (AMD EPYC, Intel Xeon).", "r²SCAN rough single points on the proposed forms in our DFT code, 17 runs (240 to 241 atoms): 74 to 349 s each on 16 vCPUs (AMD EPYC, AMD EPYC 9755, Intel Xeon, Intel Xeon 6975P-C).", "r²SCAN relaxation in our DFT code, 55 runs (240 to 241 atoms): 10 to 35 s each on one H100.", "relaxations with a learned potential, and not DFT, 18 runs (240 to 241 atoms): 5 to 17 s each on one shared H100.", "r²SCAN single point with a search for lower states in our DFT code, 9 runs (240 to 241 atoms): 13 to 33 s each on one H100.", "HSE06 relaxation in our DFT code, 6 runs (240 to 241 atoms): 14 to 27 s each on one H200.", "HSE06 single point with a search for lower states in our DFT code, 4 runs (240 to 241 atoms): 37 to 50 s each on one H200.", "HSE06 relaxation in our DFT code, 8 runs (240 to 241 atoms): 19 to 35 s each on one H100.", "HSE06 single point with a search for lower states in our DFT code, 6 runs (240 to 241 atoms): 43 to 52 s each on one H100.", "HISS single point with a search for lower states in our DFT code, 7 runs (240 to 241 atoms): 58 to 80 s each on one H100.", "TASK single point with a search for lower states in our DFT code, 6 runs (240 to 241 atoms): 12 to 19 s each on one H100.", "TASK single point with a search for lower states in our DFT code (240 atoms): 131 s on 16 vCPUs (AMD EPYC).", "r²SCAN displacements of hydrogen in our DFT code (241 atoms): 902 s on 16 vCPUs (Intel Xeon 6975P-C)."]}